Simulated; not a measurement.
{"conductor": "TiSi2 (C54)", "space_group": "Fddd", "boundary": "(131) twin boundary", "disorientation_deg": 67, "guest": "W in place of Si", "series": ["The resistance that guests add to the (131) twin boundary of TiSi2 (C54)", "The resistance that W adds to conductors' grain boundaries"], "method": "Landauer transmission at zero bias between two semi-infinite perfect crystals, from plane-wave PAW DFT in our DFT code, in r²SCAN, PBEsol and LAK (the meta-GGA of Lebeda, Aschebrock and Kümmel), all on one structure. The junction's potential comes from a slab of 132 atoms, with about 15 Å or more of each crystal, k-points that span 38 Å or more, a Gaussian smearing of 0.1 eV and no search for lower electronic states. Each crystal's potential comes from a bulk run of its own. The plane waves fade out smoothly around 360 eV in r²SCAN, 330 eV in PBEsol and 570 eV in LAK. The conductance per area, G, is averaged over the electrons' energies at 300 K, with the atoms at rest, and is summed over 772 inequivalent k-points in r²SCAN, which the program refined. With G₁ and G₂ the perfect crystals' ballistic conductances, the specific resistance is 1/G − (1/G₁ + 1/G₂)/2, a formula that takes the arriving electrons' directions to be randomised. 1 fΩ m² is 10⁻¹⁵ Ω m². Those sizes and methods are of the cell with 2.74 guests per nm². The clean boundary has the same cutoffs, in its own repeat.", "structure_found_by": "The clean boundary is flat, ordered and at 0 K. 1,175 trials on interatomic potentials, ranked by the learned potential PET-MAD, proposed its forms, at the crystal's own composition. r²SCAN relaxed the best in a periodic bicrystal, whose boundaries are about 14 Å apart, and this is the lowest that ended soundly, or the simplest that ties with it. It was then set between two perfect crystals at r²SCAN's lattice, which were held at the offset of that bicrystal's grains, and r²SCAN relaxed the 21 Å between them again, in a slab with about 7 Å or more of each. At 1.37 guests per nm², a learned potential proposed the guest's sites, r²SCAN relaxed 7 of them, and the lowest sound one was taken. Each denser cell starts from that site in a smaller repeat, with no new search, so it needn't be the lowest form at its coverage, and whether it would form wasn't calculated. Every cell was relaxed as a bicrystal with guests at one of its two boundaries, whose grains could part and slide, and then between perfect crystals as the clean one was. The guests are an ordered array, and not a random one. The dilute guest had no moment over 0.1 μB, so no cell has spin.", "tests": "On 15 ordered grain boundaries in 11 conductors, 25 Å of each crystal in the slab changed the resistance by at most 0.5%. Relaxing a region about 10 Å thicker around each of those boundaries changed its resistance by at most 2%. As a second code, SIESTA with TBtrans repeated 200 of our smaller ordered boundaries in PBEsol, on the same structures and by the same formula. Of those, 95 had a guest, and 183 were drawn at random. It gave no result on 2 more. Our DFT code's whole resistance differed from SIESTA's by a median 1.3%, and by at most 20%. In seven null tests, in which the guest was the host's own atom in a shaken supercell, the resistance came within 1.5% of the clean boundary's, and our margin for a real change is twice that. Without the refined run, what the guests add in the main method moved by a median 0.2% of the clean boundary's resistance, and by at most 3%, in 51 cells of 19 cases. A null test at copper's coherent twin was then 3.6% off, so without that run the margin is 7% at a boundary that reflects under a tenth.", "lab_check": "We found no usable measurement of what a known amount of an impurity adds to a boundary's resistance. On elemental metals' clean boundaries this method missed its lab check, as in earlier studies, since real polycrystals resisted up to several times as much.", "the_dilute_site": {"about": "In r²SCAN, PBEsol and RPBE, on r²SCAN's structures, scaled to each method's lattice, at a fixed length and at 0 K. A negative energy favours the boundary over the guest's lowest such site in the bulk. In 20 tests, twice the area moved such an energy by about 0.04 eV on average (3 to 6% of the mean size), and by 0.2 eV at most. The lab check above isn't of these energies.", "sort": "in place of Si", "distance_from_the_boundary's_plane_A": 0.37, "segregation_energy_eV": {"r²SCAN": -0.92, "PBEsol": -0.83, "RPBE": -0.82}}, "by_coverage": [{"guests_per_nm2": 1.37, "guests'_spacing_along_their_rows_and_between_those_A": [8.3, 8.8], "doubts": ["Some of these results are doubtful; see the notes after them."], "results": {"r²SCAN": {"specific_resistance_fOhm_m2": 1.92, "conductance_per_fOhm_m2": 0.2837, "perfect_crystal's_ballistic_conductance_per_fOhm_m2": 0.624, "percent_of_channels_reflected": 54.5, "program's_estimate_of_the_k_sum's_error_in_the_conductance_percent": 0.7}, "PBEsol": {"specific_resistance_fOhm_m2": 1.92, "conductance_per_fOhm_m2": 0.2834, "perfect_crystal's_ballistic_conductance_per_fOhm_m2": 0.623, "percent_of_channels_reflected": 54.5, "program's_estimate_of_the_k_sum's_error_in_the_conductance_percent": 0.7}, "LAK": {"specific_resistance_fOhm_m2": 1.89, "conductance_per_fOhm_m2": 0.2869, "perfect_crystal's_ballistic_conductance_per_fOhm_m2": 0.628, "percent_of_channels_reflected": 54.3, "program's_estimate_of_the_k_sum's_error_in_the_conductance_percent": 0.7}}, "clean_boundary's_specific_resistance_fOhm_m2": {"r²SCAN": 1.94, "PBEsol": 1.92, "LAK": 1.91}, "added_resistance_fOhm_m2": {"r²SCAN": -0.02, "PBEsol": 0.0, "LAK": -0.02}, "added_as_percent_of_the_clean": {"r²SCAN": -1, "PBEsol": 0, "LAK": -1}, "agreement": "The change is within our margin of 3% in every method.", "in_r²SCAN": {"guest's_neighbours_within_1.25_times_its_shortest_bonds_A": {"Si": [2.43, 2.49, 2.53, 2.56, 2.59, 2.86, 2.88], "Ti": [2.71, 2.96, 2.99]}, "widening_over_the_clean_boundary_A": 0.11, "grains'_slide_from_the_start_A": 0.18, "largest_change_in_a_distance_under_3.5_A_from_the_start_A": 0.1, "guest's_Bader_charge_e": -0.11}, "notes_on_the_results": {"doubts": ["In r²SCAN and PBEsol and LAK this cell or the clean one lacks the second, refined self-consistent run, so their difference is less sure."]}}, {"guests_per_nm2": 2.74, "guests'_spacing_along_their_rows_and_between_those_A": [4.9, 7.5], "doubts": ["Some of these results are doubtful; see the notes after them."], "results": {"r²SCAN": {"specific_resistance_fOhm_m2": 2.29, "conductance_per_fOhm_m2": 0.2568, "perfect_crystal's_ballistic_conductance_per_fOhm_m2": 0.624, "percent_of_channels_reflected": 58.8, "program's_estimate_of_the_k_sum's_error_in_the_conductance_percent": 0.7}, "PBEsol": {"specific_resistance_fOhm_m2": 2.27, "conductance_per_fOhm_m2": 0.2579, "perfect_crystal's_ballistic_conductance_per_fOhm_m2": 0.623, "percent_of_channels_reflected": 58.6, "program's_estimate_of_the_k_sum's_error_in_the_conductance_percent": 0.7}, "LAK": {"specific_resistance_fOhm_m2": 2.25, "conductance_per_fOhm_m2": 0.2603, "perfect_crystal's_ballistic_conductance_per_fOhm_m2": 0.628, "percent_of_channels_reflected": 58.6, "program's_estimate_of_the_k_sum's_error_in_the_conductance_percent": 0.7}}, "clean_boundary's_specific_resistance_fOhm_m2": {"r²SCAN": 1.94, "PBEsol": 1.92, "LAK": 1.91}, "added_resistance_fOhm_m2": {"r²SCAN": 0.35, "PBEsol": 0.35, "LAK": 0.34}, "added_as_percent_of_the_clean": {"r²SCAN": 18, "PBEsol": 18, "LAK": 18}, "agreement": "All 3 methods with a value have it raise the resistance, by 18%.", "in_r²SCAN": {"guest's_neighbours_within_1.25_times_its_shortest_bonds_A": {"Si": [2.47, 2.51, 2.53, 2.59, 2.59, 2.68, 2.97], "Ti": [2.76, 2.9, 2.99]}, "widening_over_the_clean_boundary_A": 0.13, "grains'_slide_from_the_start_A": 0.29, "largest_change_in_a_distance_under_3.5_A_from_the_start_A": 0.6, "guest's_Bader_charge_e": -0.07}, "notes_on_the_results": {"doubts": ["In r²SCAN and PBEsol and LAK this cell or the clean one lacks the second, refined self-consistent run, so their difference is less sure."]}}], "the_boundary": {"about": "In r²SCAN, for the clean boundary in the periodic bicrystal. A bond joins unlike atoms within 3.47 Å. An atom is disturbed if its neighbours lie, as a root mean square, over a tenth of the shortest bond from their places in either grain.", "lattice_constants_A": [4.779, 8.228, 8.521], "energy_J_m2": 0.543, "excess_volume_A3_per_A2": -0.03, "repeat's_area_A2": 36.6, "the_boundary's_plane_is": "no mirror or glide plane", "disturbed_atoms_per_nm2": 32.8, "net_bonds_missing_per_nm2": 2.7, "shortest_distances_A": {"bicrystal": {"Si–Si": 2.42, "Si–Ti": 2.49, "Ti–Ti": 3.11}, "bulk": {"Si–Si": 2.52, "Si–Ti": 2.55, "Ti–Ti": 3.19}}}, "structure_at_2.74_guests_per_nm2": {"guest's_place_among_the_atoms_between_counted_from_0": 29, "repeat_in_the_plane_A": [[4.885, 0.0, 0.0], [1.3787, 7.4844, 0.0]], "lower_crystal": {"fills_the_heights_below_A": 2.971, "vectors_A": [[-4.885, 0.0, 0.0], [-1.3787, -7.4844, 0.0], [-2.5475, -3.482, 2.2912]], "atoms_A": [["Ti", 2.504, 3.43, 12.423], ["Ti", 3.778, 4.04, 9.559], ["Si", 5.052, 3.915, 5.578], ["Si", 5.052, 5.385, 7.812], ["Si", 3.778, 2.514, 7.239], ["Si", 3.778, 5.566, 11.878]]}, "atoms_between_A": [["Si", 3.883, 4.867, 3.238], ["Ti", 5.053, 2.392, 3.26], ["Si", 2.713, 7.397, 3.29], ["Si", 1.441, 6.002, 4.951], ["Ti", 2.608, 3.521, 4.984], ["Si", 3.78, 1.048, 5.012], ["Si", 1.336, 1.382, 5.518], ["Ti", 3.883, 6.392, 5.551], ["Si", 5.053, 3.917, 5.58], ["Si", 3.777, 2.513, 7.233], ["Ti", 0.064, 0.039, 7.269], ["Si", 2.608, 5.045, 7.293], ["Si", 5.048, 5.395, 7.814], ["Ti", 1.332, 2.907, 7.842], ["Si", 2.504, 0.428, 7.864], ["Si", 2.611, 6.516, 9.529], ["Ti", 3.776, 4.055, 9.554], ["Si", 4.936, 1.565, 9.565], ["Si", 2.492, 1.928, 10.109], ["Si", 1.343, 4.438, 10.156], ["Ti", 5.054, 6.927, 10.209], ["Si", 4.879, 3.082, 11.8], ["Ti", 1.289, 0.506, 11.839], ["Si", 3.747, 5.55, 11.955], ["Si", 1.218, 5.779, 12.288], ["Si", 3.74, 1.084, 12.392], ["Ti", 2.401, 3.387, 12.478], ["Si", 0.678, 1.609, 14.097], ["Ti", 4.74, 4.348, 14.177], ["W", 2.686, 6.19, 14.228], ["Ti", 3.125, 1.513, 14.873], ["Si", 5.218, 6.682, 14.959], ["Si", 2.251, 3.826, 15.005], ["Ti", 0.826, 0.392, 16.532], ["Si", 4.562, 2.89, 16.567], ["Si", 3.513, 5.479, 16.578], ["Ti", 1.048, 5.047, 17.038], ["Si", 2.103, 2.539, 17.107], ["Si", 3.294, 0.095, 17.237], ["Ti", 3.414, 3.896, 18.817], ["Si", 4.591, 1.438, 18.853], ["Si", 2.243, 6.37, 18.875], ["Si", 4.686, 6.024, 19.405], ["Si", 0.976, 3.521, 19.442], ["Ti", 2.139, 1.023, 19.445], ["Si", 2.253, 4.897, 21.103], ["Ti", 5.963, 7.379, 21.13], ["Si", 3.413, 2.373, 21.18], ["Si", 0.97, 2.037, 21.678], ["Ti", 4.693, 4.508, 21.707], ["Si", 3.523, 6.98, 21.748], ["Si", 3.416, 0.903, 23.398], ["Ti", 2.249, 3.382, 23.427], ["Si", 1.079, 5.856, 23.451]], "upper_crystal": {"fills_the_heights_above_A": 23.716, "vectors_A": [[4.885, 0.0, 0.0], [1.3787, 7.4844, 0.0], [2.5475, 3.482, 2.2912]], "atoms_A": [["Ti", 3.523, 3.989, 26.293], ["Ti", 2.249, 3.379, 23.429], ["Si", 0.975, 3.504, 19.448], ["Si", 0.975, 2.034, 21.682], ["Si", 2.249, 4.906, 21.11], ["Si", 2.249, 1.853, 25.749]]}}, "run_times": ["r²SCAN relaxation between two leads, in our DFT code (90 atoms): 16 s on one H200.", "r²SCAN relaxation of a bicrystal and its third vector, in our DFT code, 2 runs (144 atoms): 145 to 300 s each on 32 vCPUs (Intel Xeon).", "r²SCAN relaxation between two leads, in our DFT code, 2 runs (90 to 180 atoms): 154 to 173 s each on 32 vCPUs (AMD EPYC, Intel Xeon).", "r²SCAN transmission in our DFT code, 3 runs (132 to 264 atoms): 866 to 4,141 s each on 32 vCPUs (AMD EPYC, Intel Xeon).", "PBEsol transmission in our DFT code, 3 runs (132 to 264 atoms): 740 to 11,893 s each on 32 vCPUs (AMD EPYC, Intel Xeon).", "LAK transmission in our DFT code, 3 runs (132 to 264 atoms): 1,340 to 9,879 s each on 32 vCPUs (AMD EPYC, Intel Xeon).", "r²SCAN relaxation of a bicrystal and its third vector, in our DFT code, 2 runs (72 atoms): 117 to 118 s each on 16 vCPUs (AMD EPYC, Intel Xeon Platinum 8375C)."]}